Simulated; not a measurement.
{"material": "Fm-3m ThGe(100) on I4/mmm In(110)", "family": "joints between two conductors", "design": {"substrate": "In", "film": "ThGe", "fit": 1}, "method": "One abrupt interface between two stoichiometric slabs in vacuum, at 0 K, with the film strained to the substrate. Indices are on the axes of each space group's standard setting. Each crystal was relaxed beforehand in r²SCAN+rVV10 in VASP. The learned potential PET-MAD ranked its faces and endings, and with D3 chose the arrangement, and but for magnetic metals and some other magnets set the film's thinning and inner displacements and each slab's far face, which DFT holds as they are. r²SCAN+rVV10 in our DFT code (PAW, 480 eV, dipole correction) relaxed up to 6 Å on each side of the interface, and the same atoms of each slab alone, for up to three pairs of endings. The values are those of the pair with the highest work of separation less the cost of its two cuts, which is the potential's less what the bare slabs gain in DFT.", "check_against_measurements": {"summary": "The works were compared with published values for 30 pairs. The 6 pairs of solid elements, whose values rest on estimated surface energies, were 0.27 J/m² off (root mean square), but the 24 of a metal on a carbide, nitride or boride, mostly measured as liquid drops and then raised by 28% (the median by which the solid metals' calculated surface energies exceed their liquids' measured surface tensions), were 1.3 J/m² too high on average, and their differences hardly beat predicting none (1.15 against 1.26 J/m²). The work functions of 41 faces, nearly all of elements, were 0.31 eV off, and 0.11 eV too low on average. Works between other compounds, and the distance, are unchecked. About a fifth of the library was added after this comparison: most of its magnets, ordered alloys and semimetals, every crystal of over 24 atoms, and those with Pr, Nd or a noble gas.", "properties": {"work of separation": {"bar": "missed, with an error in a change of 1.18 J/m², against a bar of 0.45 and 1.44 for predicting no change", "least_change_taken_as_resolved": "1.45 J/m²"}, "contact potential": {"bar": "missed, with an error in a change of 0.41 eV, against a bar of 0.30 and 0.82 for predicting no change", "least_change_taken_as_resolved": "0.45 eV"}}}, "warnings": ["Nothing tests how far the two crystals would react in time, or whether this interface could be grown. Other faces, endings or oxygen contents can give very different values."], "caution": "Some of these results are doubtful; see the notes after them.", "substrate": {"formula": "In", "space_group": "I4/mmm", "face": "(110)", "cells_in_the_ending": 1, "outer_planes_before_relaxing": "In, In at 2.3 Å", "bare_work_function_eV": 4.12}, "film": {"formula": "ThGe", "space_group": "Fm-3m", "face": "(100)", "cells_in_the_ending": 1, "outer_planes_before_relaxing": "ThGe, ThGe at 3.0 Å", "on_the_relaxed_bare_face": "each element's outermost atom lies at a depth of 0.0 Å for Ge and 0.1 Å for Th", "note": "The lattice lengths are the unstrained crystal's, and the bare levels the strained film's.", "bare_work_function_eV": 3.81}, "fit": "5 cells of ThGe(100) on 8 of In(110), with [031] along [1-10], in 88.3 Å² and 80 atoms; the film is strained by −1.7% and −2.6% in the plane and +0.4% along its normal", "values": {"work_of_separation_J_per_m2": 1.3, "shortest_distance_across_A": 2.99, "contact_potential_eV": -0.31}, "standard_errors": {}, "definitions": {"work_of_separation_J_per_m2": "The energy to part the interface into two relaxed slabs, with the film still strained.", "shortest_distance_across_A": "The shortest distance between an atom of the substrate and one of the film.", "contact_potential_eV": "The film's work function less the substrate's, on the bare faces that join."}, "search": ["the learned potential PET-MAD, with D3's dispersion, relaxed 32 placings, and has a work of separation of 1.33 J/m² for this one", "ThGe ends, before relaxing and in one cell of its face, in ThGe, ThGe at 3.0 Å"], "other_endings": [], "bonding": "shortest distance across 2.99 Å (Ge–In, the film's atom first); contacts within 1.17 times their covalent radii and 0.7 Å of both atoms' shortest: Ge–In 4.5 per nm² at 2.99–3.01 Å, Th–In 18.1 per nm² at 3.34–3.62 Å", "structure": {"cell_A": [[6.583, 6.645, 0.0], [-6.707, 6.645, 0.0], [0.0, 0.0, 34.56]], "symbols": "In In In In In In In In In In In In In In In In In In In In In In In In In In In In In In In In In In In In In In In In Th Ge Th Ge Th Ge Th Ge Th Ge Th Ge Th Ge Th Ge Th Ge Th Ge Th Ge Th Ge Th Ge Th Ge Th Ge Th Ge Th Ge Th Ge Th Ge Th Ge", "substrate_atoms": 40, "positions_from_the_learned_potential_A": [[3.23, 9.97, 6.71], [-1.71, 4.98, 9.04], [-3.35, 3.32, 11.38], [-1.74, 5.05, 13.51], [-2.97, 3.68, 16.02], [-3.38, 6.64, 6.71], [-1.74, 8.3, 9.04], [-3.38, 6.64, 11.38], [-1.76, 8.33, 13.98], [-3.71, 7.09, 16.03], [-0.12, 13.29, 6.71], [-5.06, 8.3, 9.04], [0.0, 0.0, 11.38], [1.57, 1.65, 13.52], [6.22, 6.36, 16.03], [-0.03, 3.32, 6.71], [1.62, 4.98, 9.04], [-0.03, 3.32, 11.38], [1.62, 5.01, 13.74], [0.76, 2.94, 16.13], [-0.06, 6.64, 6.71], [1.58, 8.3, 9.04], [-0.06, 6.64, 11.38], [1.62, 8.36, 13.51], [-0.48, 5.9, 16.11], [-0.09, 9.97, 6.71], [1.55, 11.62, 9.04], [-0.09, 9.97, 11.38], [-5.01, 5.02, 14.02], [0.22, 9.63, 16.01], [-3.41, 9.97, 6.71], [-1.77, 11.62, 9.04], [3.29, 3.32, 11.38], [-1.71, 11.59, 13.52], [3.69, 4.17, 16.12], [3.26, 6.64, 6.71], [4.91, 8.3, 9.04], [3.26, 6.64, 11.38], [4.89, 8.31, 14.01], [2.45, 7.11, 16.13], [2.91, 9.02, 27.66], [-5.03, 5.04, 27.85], [-5.03, 5.04, 24.69], [2.9, 9.03, 24.72], [2.9, 9.03, 21.71], [-5.04, 5.04, 21.63], [-5.04, 5.04, 18.66], [2.92, 9.01, 18.5], [0.32, 1.05, 27.66], [-1.03, 3.71, 27.85], [-1.03, 3.71, 24.69], [0.32, 1.05, 24.72], [0.32, 1.06, 21.71], [-1.05, 3.72, 21.7], [-1.03, 3.73, 18.8], [0.3, 1.07, 18.5], [1.61, 5.04, 27.66], [0.26, 7.7, 27.85], [0.26, 7.7, 24.69], [1.61, 5.04, 24.72], [1.61, 5.04, 21.72], [0.25, 7.71, 21.7], [0.27, 7.69, 18.79], [1.61, 5.04, 18.55], [-1.09, 10.35, 27.66], [4.26, 6.37, 27.85], [4.26, 6.37, 24.69], [-1.1, 10.36, 24.72], [-1.1, 10.36, 21.71], [4.26, 6.37, 21.7], [4.25, 6.35, 18.8], [-1.12, 10.34, 18.48], [-2.38, 6.37, 27.66], [-3.74, 9.02, 27.85], [-3.74, 9.02, 24.69], [-2.39, 6.37, 24.72], [-2.39, 6.37, 21.71], [-3.75, 9.02, 21.7], [-3.76, 9.03, 18.8], [-2.38, 6.39, 18.5]], "relaxed_positions_A": [[3.23, 9.97, 6.71], [-1.71, 4.98, 9.04], [-3.35, 3.32, 11.38], [-1.73, 5.01, 13.48], [-2.93, 3.71, 16.05], [-3.38, 6.64, 6.71], [-1.74, 8.3, 9.04], [-3.38, 6.64, 11.38], [-1.75, 8.32, 13.92], [-3.73, 7.14, 16.05], [-0.12, 13.29, 6.71], [-5.06, 8.3, 9.04], [0.0, 0.0, 11.38], [1.62, 1.66, 13.49], [6.17, 6.33, 16.05], [-0.03, 3.32, 6.71], [1.62, 4.98, 9.04], [-0.03, 3.32, 11.38], [1.62, 5.01, 13.72], [0.76, 2.93, 16.14], [-0.06, 6.64, 6.71], [1.58, 8.3, 9.04], [-0.06, 6.64, 11.38], [1.59, 8.35, 13.48], [-0.48, 5.88, 16.13], [-0.09, 9.97, 6.71], [1.55, 11.62, 9.04], [-0.09, 9.97, 11.38], [-5.02, 5.01, 14.05], [0.24, 9.57, 16.04], [-3.41, 9.97, 6.71], [-1.77, 11.62, 9.04], [3.29, 3.32, 11.38], [-1.74, 11.63, 13.49], [3.69, 4.18, 16.14], [3.26, 6.64, 6.71], [4.91, 8.3, 9.04], [3.26, 6.64, 11.38], [4.9, 8.32, 13.94], [2.45, 7.12, 16.14], [2.9, 9.02, 27.75], [-5.03, 5.04, 27.95], [-5.04, 5.04, 24.79], [2.9, 9.03, 24.81], [2.9, 9.03, 21.76], [-5.04, 5.04, 21.7], [-5.04, 5.03, 18.67], [2.91, 9.01, 18.62], [0.32, 1.05, 27.75], [-1.03, 3.71, 27.95], [-1.04, 3.71, 24.79], [0.31, 1.05, 24.81], [0.32, 1.05, 21.76], [-1.04, 3.7, 21.8], [-1.03, 3.72, 18.86], [0.3, 1.06, 18.62], [1.61, 5.03, 27.75], [0.26, 7.69, 27.95], [0.26, 7.69, 24.79], [1.61, 5.04, 24.81], [1.61, 5.04, 21.78], [0.25, 7.7, 21.8], [0.26, 7.68, 18.85], [1.61, 5.03, 18.72], [-1.1, 10.35, 27.75], [4.26, 6.36, 27.95], [4.26, 6.37, 24.79], [-1.1, 10.36, 24.81], [-1.1, 10.36, 21.75], [4.26, 6.37, 21.8], [4.24, 6.36, 18.85], [-1.11, 10.34, 18.61], [-2.39, 6.36, 27.75], [-3.74, 9.02, 27.95], [-3.74, 9.02, 24.79], [-2.39, 6.37, 24.81], [-2.39, 6.36, 21.76], [-3.74, 9.02, 21.8], [-3.75, 9.03, 18.86], [-2.39, 6.38, 18.62]], "largest_force_eV_per_A": 0.015}, "notes_on_the_results": {"warnings": ["The calculated cell of In differs in shape from its measured one by over 5%, so the fit and the strains may not be the real crystal's."]}, "run_times": ["structure search with the learned potential PET-MAD and D3 (80 atoms): 96 s on 16 vCPUs (AMD EPYC).", "r²SCAN+rVV10 relaxation of a slab in our DFT code, 3 runs (40 to 80 atoms): 39 to 347 s each on 16 vCPUs (Intel Xeon).", "r²SCAN+rVV10 single point of a slab in our DFT code, 3 runs (40 to 80 atoms): 21 to 133 s each on 16 vCPUs (AMD EPYC, Intel Xeon)."]}